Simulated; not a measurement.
{"formula": "ZrB2", "space_group": "P6/mmm", "property": "the elastic constants, and the bulk, shear and Young's moduli", "method": {"name": "small strains, starting from the crystal as relaxed in PBE", "program": "our DFT code", "run_in": "PBE", "as_run": ["Our DFT code strained the relaxed crystal, in PBE."], "in_general": "The cell is strained slightly along each independent direction, its atoms are relaxed, and the elastic constants are read from the stresses, in the ground state's own method and magnetic order. The moduli are Hill's means for a dense polycrystal at 0 K. They say how a perfect crystal gives at first, and nothing of when it yields or breaks. Our DFT code, VASP or ABINIT gives the forces and stresses, and our own scripts fit the constants to them. Outside our DFT code they also relax the atoms, and they correct VASP's stress for its cutoff."}, "notes": ["Our DFT code strained the relaxed crystal, in PBE."], "values": {"bulk_modulus_in_GPa": 239, "shear_modulus_in_GPa": 231, "Young's_modulus_in_GPa": 524}, "structure": {"cell": {"a": 3.171, "c": 3.542}, "sites": [["Zr", "1a", 0, 0, 0], ["B", "2d", "1/3", "2/3", 0.5]], "relaxed_in": "PBE", "starting_structure": "a measured one from the Crystallography Open Database"}, "notes_on_the_results": {"notes": ["Elastic constants in GPa (atoms relaxed under strains of about 2%, x along a and y in the plane of a and b): C₁₁ = 562, C₁₂ = 57.2, C₁₃ = 122, C₃₃ = 431, C₄₄ = 250.", "A polycrystal, by Hill's mean: bulk modulus 239 GPa, shear modulus 231 GPa, Young's modulus 524 GPa, Poisson's ratio 0.14."]}, "run_times": {"this_calculation": ["Our DFT code, PBE relaxation in a fixed cell for the elastic constants, 2 runs (3 atoms, 11,109 k-points, 1 step): 3 s each on 4 vCPUs (AMD EPYC).", "Our DFT code, PBE relaxation in a fixed cell for the elastic constants, 2 runs (3 atoms, 11,109 k-points, 3 steps): 15 to 21 s each on 16 vCPUs (Intel Xeon).", "Together these used 10 vCPU-minutes."]}}